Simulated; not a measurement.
{"material": "amorphous Ti₅₇Cu₃₃B₁₀", "nominal_atomic_percent": {"B": 10.0, "Cu": 33.0, "Ti": 57.0}, "how_its_cells_were_made": "The learned potential PET-MAD-S 1.6 cooled 6 melts of about 100 atoms (starting temperature 2700 to 3100 K) at 74 to 85 K/ps, with its pressure corrected to DFT's, to 45% of their starting temperature, and then to 300 K in a few ps. VASP, in r²SCAN at one k-point, without spin, then relaxed each glass's atoms and volume at 0 K. So fast a quench leaves more disorder than a real glass has, and the composition may really crystallise or unmix.", "cell": "Number 5 of 6. One cell's values scatter about the glass's.", "atoms_in_the_cell": {"B": 10, "Cu": 32, "Ti": 56}, "structure": {"method": "A learned potential's quench, relaxed in r²SCAN by VASP.", "cubic_cell_side_angstrom": 11.129, "positions_angstrom": {"B": [[4.04, 2.13, 5.09], [9.06, 8.75, 3.57], [7.2, 5.73, 2.95], [0.36, 2.79, 5.88], [4.24, 7.5, 8.43], [1.86, 3.96, 3.09], [5.13, 5.01, 10.96], [1.67, 5.31, 7.47], [3.71, 4.04, 10.68], [3.08, 2.58, 0.29]], "Cu": [[9.72, 4.03, 5.18], [1.37, 9.58, 7.84], [5.24, 5.78, 4.13], [8.18, 2.26, 4.37], [7.44, 5.22, 5.24], [9.63, 0.37, 0.26], [9.96, 5.17, 0.9], [9.64, 6.07, 6.64], [0.07, 5.4, 2.96], [8.72, 4.29, 2.92], [0.0, 10.64, 9.59], [5.61, 9.54, 2.45], [3.51, 4.04, 4.43], [4.57, 0.12, 9.82], [2.18, 0.8, 9.91], [4.46, 8.09, 4.23], [7.39, 8.42, 10.96], [7.83, 5.55, 7.95], [9.48, 1.44, 8.28], [9.9, 8.95, 0.24], [10.32, 10.48, 7.31], [0.76, 8.23, 9.99], [9.95, 2.8, 0.89], [1.68, 10.66, 5.78], [0.54, 5.8, 9.52], [7.8, 8.0, 8.35], [8.09, 9.69, 1.82], [2.18, 8.65, 4.44], [11.0, 1.99, 9.98], [4.96, 8.9, 0.06], [5.77, 0.85, 2.62], [2.13, 7.21, 8.26]], "Ti": [[3.35, 6.15, 6.02], [9.48, 4.09, 9.81], [3.24, 6.46, 10.89], [1.06, 4.77, 5.19], [1.84, 1.8, 4.68], [10.67, 9.56, 4.99], [3.98, 4.59, 1.79], [6.08, 1.43, 5.59], [7.94, 2.07, 10.32], [8.58, 7.14, 1.75], [6.11, 3.53, 3.34], [6.4, 4.02, 9.24], [10.86, 4.07, 7.56], [3.48, 2.18, 2.62], [8.02, 11.07, 6.82], [1.08, 1.55, 1.09], [10.17, 1.12, 5.33], [5.46, 2.52, 0.46], [3.84, 0.5, 7.06], [5.3, 3.94, 6.49], [6.95, 7.78, 3.93], [4.04, 10.95, 4.25], [7.96, 1.78, 1.88], [2.51, 6.33, 3.27], [6.48, 1.15, 8.46], [6.56, 10.94, 0.21], [5.96, 6.74, 9.78], [1.62, 10.72, 3.07], [8.56, 10.17, 9.43], [5.7, 9.38, 8.52], [9.47, 6.6, 4.24], [3.1, 8.56, 1.88], [9.19, 6.77, 10.06], [10.41, 8.08, 8.04], [10.92, 2.81, 3.26], [8.08, 3.07, 7.02], [1.74, 3.57, 9.47], [7.3, 4.59, 0.75], [0.78, 7.26, 5.97], [0.9, 1.28, 7.6], [4.12, 2.43, 9.03], [0.73, 6.86, 0.87], [5.86, 6.96, 6.81], [5.93, 9.73, 5.8], [10.18, 10.96, 2.65], [1.11, 9.98, 0.62], [3.88, 5.18, 8.6], [2.62, 3.29, 6.89], [3.57, 8.86, 6.69], [8.38, 8.53, 5.97], [3.62, 0.1, 1.01], [3.07, 9.27, 9.63], [1.4, 4.17, 0.88], [7.79, 10.72, 4.13], [0.14, 8.31, 2.76], [5.6, 6.84, 1.58]]}}, "density": {"method": "The volume that VASP's r²SCAN gave after the learned potential's quench.", "known_error": "Against 31 measured amorphous metals it was 3% high on average, and its root-mean-square error in a change was 9%.", "g_per_cm3": 5.81}, "resistivity": {"method": "Calculated by the Kubo–Greenwood formula, in r²SCAN without spin, by our plane-wave PAW DFT code, at 500 eV on a shifted 3×3×3 mesh. The formula's delta function is broadened to a half-width of 0.1 eV at 1/e of its height. The conductivity is averaged over the axes. The structure is VASP's relaxed one, with no thermal motion, so the temperature enters only by the Fermi function. Spin–orbit coupling, localisation beyond the cell, and a real sample's impurities, voids and surfaces are left out.", "known_error": "It narrowly missed our bar on 93 measured amorphous metals with under 40% of Mn, Fe and Co. It was about 10% low on average, and the root-mean-square error of the logarithm was 26% (32% among films), against 53% for one constant. By a split made afterwards, the 71 that are based on transition metals give 21% against 28%, with 83% of clearly different pairs in the right order, where our bar is 85%. All ten that measure over 300 µΩ cm came out at 0.4 to 0.7 of that. Only one of the 93 held nitrogen, and none was a boride or phosphide of an early transition metal.", "at_300_k_microohm_cm": 191.0, "at_other_broadenings_microohm_cm": {"0.05 eV": 198.0, "0.2 eV": 192.0, "0.4 eV": 186.0}, "notes_on_the_results": {"cautions": ["Among the checked alloys that were calculated at 100 to 200 µΩ cm, one constant did as well as this method (22%), so a small difference from another such alloy may not be real."]}}, "density_of_states": {"method": "Our sums over the same levels, in r²SCAN without spin, by our plane-wave PAW DFT code, each broadened by exp(−x²/s²) with s = 0.15 eV, and counting both spins.", "known_error": "It wasn't checked against measurements. A measured Sommerfeld coefficient is larger than the bare one, by the electrons' coupling to vibrations and spins.", "at_the_fermi_level_per_ev_and_atom": 0.89}, "run_times": ["r²SCAN ground state and Kubo–Greenwood sums in our DFT code (98 atoms): 307 s on 16 vCPUs (AMD EPYC)."]}